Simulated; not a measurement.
{"material": "amorphous Ti₀.₉Nb₀.₁O₂.₀₅ on GaN", "family": "amorphous insulators on GaN and silicon carbide", "design": {"channel": "GaN", "host": "Ti", "guest": "Nb", "share": 0.1, "nitrogen": 0}, "what": "one periodic stack of amorphous Ti₀.₉Nb₀.₁O₂.₀₅ and GaN(0001), with two interfaces", "formula": "Ga120Nb4Ti32H18N120O83", "method": "Quenched from the melt with the learned potential PET-MAD, and partly relaxed in r²SCAN with the channel's inner planes held. The barriers use this stack's line-up, HSE06 edges for the channel, and dielectric-dependent PBE0 edges for the vibrating glass. The channel is two mirrored halves, whose backs are capped with hydrogen and face each other across a gap.", "check_against_measurements": {"summary": "Barriers for holes were compared with 18 photoemission values from three groups, mostly of simple oxides on GaN. A change of insulator within one group's values was 0.63 eV off, against 1.03 eV for predicting no change, but among the metal oxides alone it was hardly better than predicting no change. Barriers for electrons failed the same check (1.6 eV off, no better than no change), and oxynitrides, the interface's own dipole and the other properties are unchecked.", "properties": {"barrier for holes": {"bar": "missed, with an error in a change of 0.63 eV, where 0.5 was allowed and predicting no change gives 1.03", "least_change_taken_as_resolved": "0.65 eV"}}, "failed": {"barrier for electrons": "an error in a change of 1.63 eV, against a bar of 0.50 and 1.60 for predicting no change"}}, "known_limit": "Against 12 measured cases on GaN and SiC, ten of this method's conduction edges were within about 0.8 eV, as often high as low. MgO's was about 3 eV too low, and that of an oxide of Al and Ti 1.5 eV too high. So a change in the barrier for electrons between insulators was no better than predicting none.", "caveats": ["By our own rule, a cell is partly crystallised if its cations' strongest Bragg peak is over half a perfect crystal's. Glassy ones have 0.15 to 0.4 of it, and some lie between.", "The hybrid's gaps of these glasses can miss those of real films by about 2 eV either way. Silica's is 9.9 eV against a measured 8.9 (Afanas'ev and Stesmans, 2000), and MgO's barriers on GaN are 2.3 eV for holes and 0.1 for electrons, against a measured 1.2 and 2.8 (Supardan and colleagues, 2019)."], "against_photoemission": "This very pair wasn't compared. In the check's TiO₂ on GaN, the insulator's conduction edge over the channel's valence edge is 0.53 eV above one group's measured value, and the barrier for holes is 0.34 eV above one group's measured value. This design may miss by another amount.", "quench_ps": 14.4, "partly_crystallised": false, "strongest_bragg_peak_of_the_cations": 0.343, "barriers_ev": {"electrons": 0.598, "holes": 0.901}, "r2scan_gap_at_one_k_point_ev": 2.382, "largest_force_left_ev_angstrom": 0.049, "structure_from_learned_potential": {"lattice_angstrom": [[9.567, 5.524, 0.0], [-9.567, 5.524, 0.0], [0.0, 0.0, 45.268]], "sites_fractional": [["Ga", 0.9949, 0.5025, 0.6191], ["Ga", 0.1654, 0.8349, 0.6189], ["Ga", 0.9944, 0.0023, 0.6195], ["Ga", 0.1654, 0.3347, 0.6204], ["Ga", 0.3259, 0.6637, 0.619], ["Ga", 0.3259, 0.1648, 0.6194], ["Ga", 0.4942, 0.5031, 0.6197], ["Ga", 0.6637, 0.8336, 0.6192], ["Ga", 0.4952, 0.0043, 0.62], ["Ga", 0.6645, 0.3339, 0.6197], ["Ga", 0.8242, 0.663, 0.6196], ["Ga", 0.8249, 0.164, 0.6204], ["N", 0.162, 0.6669, 0.6046], ["N", 0.3294, 0.0013, 0.6045], ["N", 0.1613, 0.1677, 0.605], ["N", 0.3287, 0.4995, 0.6047], ["N", 0.495, 0.8342, 0.6073], ["N", 0.4958, 0.3348, 0.6073], ["N", 0.6612, 0.6665, 0.6048], ["N", 0.8278, 0.0004, 0.605], ["N", 0.6628, 0.1675, 0.6049], ["N", 0.8286, 0.5005, 0.6048], ["N", 0.9942, 0.8324, 0.6073], ["N", 0.9954, 0.3328, 0.6076], ["Ga", 0.1661, 0.6667, 0.5621], ["Ga", 0.3332, 0.0003, 0.5621], ["Ga", 0.1661, 0.167, 0.5624], ["Ga", 0.3327, 0.4996, 0.5622], ["Ga", 0.4994, 0.8337, 0.5631], ["Ga", 0.4996, 0.3336, 0.5631], ["Ga", 0.666, 0.6665, 0.5622], ["Ga", 0.8328, 0.0003, 0.5623], ["Ga", 0.6664, 0.1668, 0.5624], ["Ga", 0.8327, 0.5, 0.5622], ["Ga", 0.9992, 0.8332, 0.563], ["Ga", 0.9995, 0.333, 0.5633], ["N", 0.0, 0.5, 0.5483], ["N", 0.1667, 0.8333, 0.5483], ["N", 0.0, 0.0, 0.5483], ["N", 0.1667, 0.3333, 0.5483], ["N", 0.3333, 0.6667, 0.5483], ["N", 0.3333, 0.1667, 0.5483], ["N", 0.5, 0.5, 0.5483], ["N", 0.6667, 0.8333, 0.5483], ["N", 0.5, 0.0, 0.5483], ["N", 0.6667, 0.3333, 0.5483], ["N", 0.8333, 0.6667, 0.5483], ["N", 0.8333, 0.1667, 0.5483], ["Ga", 0.0, 0.5, 0.5051], ["Ga", 0.1667, 0.8333, 0.5051], ["Ga", 0.0, 0.0, 0.5051], ["Ga", 0.1667, 0.3333, 0.5051], ["Ga", 0.3333, 0.6667, 0.5051], ["Ga", 0.3333, 0.1667, 0.5051], ["Ga", 0.5, 0.5, 0.5051], ["Ga", 0.6667, 0.8333, 0.5051], ["Ga", 0.5, 0.0, 0.5051], ["Ga", 0.6667, 0.3333, 0.5051], ["Ga", 0.8333, 0.6667, 0.5051], ["Ga", 0.8333, 0.1667, 0.5051], ["N", 0.1667, 0.6667, 0.4909], ["N", 0.3333, 1.0, 0.4909], ["N", 0.1667, 0.1667, 0.4909], ["N", 0.3333, 0.5, 0.4909], ["N", 0.5, 0.8333, 0.4909], ["N", 0.5, 0.3333, 0.4909], ["N", 0.6667, 0.6667, 0.4909], ["N", 0.8333, 1.0, 0.4909], ["N", 0.6667, 0.1667, 0.4909], ["N", 0.8333, 0.5, 0.4909], ["N", 0.0, 0.8333, 0.4909], ["N", 1.0, 0.3333, 0.4909], ["Ga", 0.1667, 0.6667, 0.4477], ["Ga", 0.3333, 1.0, 0.4477], ["Ga", 0.1667, 0.1667, 0.4477], ["Ga", 0.3333, 0.5, 0.4477], ["Ga", 0.5, 0.8333, 0.4477], ["Ga", 0.5, 0.3333, 0.4477], ["Ga", 0.6667, 0.6667, 0.4477], ["Ga", 0.8333, 1.0, 0.4477], ["Ga", 0.6667, 0.1667, 0.4477], ["Ga", 0.8333, 0.5, 0.4477], ["Ga", 0.0, 0.8333, 0.4477], ["Ga", 1.0, 0.3333, 0.4477], ["N", 0.0, 0.5, 0.4336], ["N", 0.1667, 0.8333, 0.4336], ["N", 0.0, 0.0, 0.4336], ["N", 0.1667, 0.3333, 0.4336], ["N", 0.3333, 0.6667, 0.4336], ["N", 0.3333, 0.1667, 0.4336], ["N", 0.5, 0.5, 0.4336], ["N", 0.6667, 0.8333, 0.4336], ["N", 0.5, 0.0, 0.4336], ["N", 0.6667, 0.3333, 0.4336], ["N", 0.8333, 0.6667, 0.4336], ["N", 0.8333, 0.1667, 0.4336], ["Ga", 0.0, 0.5, 0.3903], ["Ga", 0.1667, 0.8333, 0.3903], ["Ga", 0.0, 0.0, 0.3903], ["Ga", 0.1667, 0.3333, 0.3903], ["Ga", 0.3333, 0.6667, 0.3903], ["Ga", 0.3333, 0.1667, 0.3903], ["Ga", 0.5, 0.5, 0.3903], ["Ga", 0.6667, 0.8333, 0.3903], ["Ga", 0.5, 0.0, 0.3903], ["Ga", 0.6667, 0.3333, 0.3903], ["Ga", 0.8333, 0.6667, 0.3903], ["Ga", 0.8333, 0.1667, 0.3903], ["N", 0.1667, 0.6667, 0.3762], ["N", 0.3333, 1.0, 0.3762], ["N", 0.1667, 0.1667, 0.3762], ["N", 0.3333, 0.5, 0.3762], ["N", 0.5, 0.8333, 0.3762], ["N", 0.5, 0.3333, 0.3762], ["N", 0.6667, 0.6667, 0.3762], ["N", 0.8333, 1.0, 0.3762], ["N", 0.6667, 0.1667, 0.3762], ["N", 0.8333, 0.5, 0.3762], ["N", 0.0, 0.8333, 0.3762], ["N", 1.0, 0.3333, 0.3762], ["H", 0.3333, 1.0, 0.3536], ["H", 0.1667, 0.1667, 0.3536], ["H", 0.3333, 0.5, 0.3536], ["H", 0.5, 0.8333, 0.3536], ["H", 0.6667, 0.6667, 0.3536], ["H", 0.6667, 0.1667, 0.3536], ["H", 0.8333, 0.5, 0.3536], ["H", 0.0, 0.8333, 0.3536], ["H", 1.0, 0.3333, 0.3536], ["Ga", 0.0014, 0.5025, 0.0005], ["Ga", 0.1642, 0.8302, 0.9985], ["Ga", 0.998, 0.9962, 0.0019], ["Ga", 0.1686, 0.3352, 0.0026], ["Ga", 0.3312, 0.6707, 0.9984], ["Ga", 0.3325, 0.1662, 0.9986], ["Ga", 0.4987, 0.4977, 0.9996], ["Ga", 0.6638, 0.8275, 0.9987], ["Ga", 0.508, 0.0025, 0.998], ["Ga", 0.6682, 0.3305, 0.0005], ["Ga", 0.8297, 0.6627, 0.002], ["Ga", 0.8365, 0.1705, 0.0036], ["N", 0.1663, 0.6685, 0.0148], ["N", 0.3357, 0.9994, 0.0112], ["N", 0.1664, 0.1641, 0.0148], ["N", 0.3354, 0.505, 0.0136], ["N", 0.5003, 0.8338, 0.0129], ["N", 0.5002, 0.331, 0.0135], ["N", 0.6632, 0.6627, 0.015], ["N", 0.8298, 0.9967, 0.0141], ["N", 0.6675, 0.1665, 0.0156], ["N", 0.8326, 0.4974, 0.0151], ["N", 0.9984, 0.8306, 0.0145], ["N", 0.0044, 0.3388, 0.0158], ["Ga", 0.1669, 0.6671, 0.0573], ["Ga", 0.3339, 0.9998, 0.056], ["Ga", 0.1672, 0.1662, 0.0577], ["Ga", 0.3344, 0.5019, 0.0571], ["Ga", 0.5, 0.8335, 0.0564], ["Ga", 0.5002, 0.3332, 0.0569], ["Ga", 0.6659, 0.6662, 0.0575], ["Ga", 0.8322, 0.9986, 0.0575], ["Ga", 0.666, 0.1665, 0.058], ["Ga", 0.8334, 0.4994, 0.0577], ["Ga", 0.0003, 0.8326, 0.0575], ["Ga", 0.001, 0.335, 0.0583], ["N", 0.0, 0.5, 0.0715], ["N", 0.1667, 0.8333, 0.0715], ["N", 0.0, 0.0, 0.0715], ["N", 0.1667, 0.3333, 0.0715], ["N", 0.3333, 0.6667, 0.0715], ["N", 0.3333, 0.1667, 0.0715], ["N", 0.5, 0.5, 0.0715], ["N", 0.6667, 0.8333, 0.0715], ["N", 0.5, 0.0, 0.0715], ["N", 0.6667, 0.3333, 0.0715], ["N", 0.8333, 0.6667, 0.0715], ["N", 0.8333, 0.1667, 0.0715], ["Ga", 0.0, 0.5, 0.1147], ["Ga", 0.1667, 0.8333, 0.1147], ["Ga", 0.0, 0.0, 0.1147], ["Ga", 0.1667, 0.3333, 0.1147], ["Ga", 0.3333, 0.6667, 0.1147], ["Ga", 0.3333, 0.1667, 0.1147], ["Ga", 0.5, 0.5, 0.1147], ["Ga", 0.6667, 0.8333, 0.1147], ["Ga", 0.5, 0.0, 0.1147], ["Ga", 0.6667, 0.3333, 0.1147], ["Ga", 0.8333, 0.6667, 0.1147], ["Ga", 0.8333, 0.1667, 0.1147], ["N", 0.1667, 0.6667, 0.1289], ["N", 0.3333, 1.0, 0.1289], ["N", 0.1667, 0.1667, 0.1289], ["N", 0.3333, 0.5, 0.1289], ["N", 0.5, 0.8333, 0.1289], ["N", 0.5, 0.3333, 0.1289], ["N", 0.6667, 0.6667, 0.1289], ["N", 0.8333, 1.0, 0.1289], ["N", 0.6667, 0.1667, 0.1289], ["N", 0.8333, 0.5, 0.1289], ["N", 0.0, 0.8333, 0.1289], ["N", 1.0, 0.3333, 0.1289], ["Ga", 0.1667, 0.6667, 0.1721], ["Ga", 0.3333, 1.0, 0.1721], ["Ga", 0.1667, 0.1667, 0.1721], ["Ga", 0.3333, 0.5, 0.1721], ["Ga", 0.5, 0.8333, 0.1721], ["Ga", 0.5, 0.3333, 0.1721], ["Ga", 0.6667, 0.6667, 0.1721], ["Ga", 0.8333, 1.0, 0.1721], ["Ga", 0.6667, 0.1667, 0.1721], ["Ga", 0.8333, 0.5, 0.1721], ["Ga", 0.0, 0.8333, 0.1721], ["Ga", 1.0, 0.3333, 0.1721], ["N", 0.0, 0.5, 0.1863], ["N", 0.1667, 0.8333, 0.1863], ["N", 0.0, 0.0, 0.1863], ["N", 0.1667, 0.3333, 0.1863], ["N", 0.3333, 0.6667, 0.1863], ["N", 0.3333, 0.1667, 0.1863], ["N", 0.5, 0.5, 0.1863], ["N", 0.6667, 0.8333, 0.1863], ["N", 0.5, 0.0, 0.1863], ["N", 0.6667, 0.3333, 0.1863], ["N", 0.8333, 0.6667, 0.1863], ["N", 0.8333, 0.1667, 0.1863], ["Ga", 0.0, 0.5, 0.2295], ["Ga", 0.1667, 0.8333, 0.2295], ["Ga", 0.0, 0.0, 0.2295], ["Ga", 0.1667, 0.3333, 0.2295], ["Ga", 0.3333, 0.6667, 0.2295], ["Ga", 0.3333, 0.1667, 0.2295], ["Ga", 0.5, 0.5, 0.2295], ["Ga", 0.6667, 0.8333, 0.2295], ["Ga", 0.5, 0.0, 0.2295], ["Ga", 0.6667, 0.3333, 0.2295], ["Ga", 0.8333, 0.6667, 0.2295], ["Ga", 0.8333, 0.1667, 0.2295], ["N", 0.1667, 0.6667, 0.2436], ["N", 0.3333, 1.0, 0.2436], ["N", 0.1667, 0.1667, 0.2436], ["N", 0.3333, 0.5, 0.2436], ["N", 0.5, 0.8333, 0.2436], ["N", 0.5, 0.3333, 0.2436], ["N", 0.6667, 0.6667, 0.2436], ["N", 0.8333, 1.0, 0.2436], ["N", 0.6667, 0.1667, 0.2436], ["N", 0.8333, 0.5, 0.2436], ["N", 0.0, 0.8333, 0.2436], ["N", 1.0, 0.3333, 0.2436], ["H", 0.3333, 1.0, 0.2662], ["H", 0.1667, 0.1667, 0.2662], ["H", 0.3333, 0.5, 0.2662], ["H", 0.5, 0.8333, 0.2662], ["H", 0.6667, 0.6667, 0.2662], ["H", 0.6667, 0.1667, 0.2662], ["H", 0.8333, 0.5, 0.2662], ["H", 0.0, 0.8333, 0.2662], ["H", 1.0, 0.3333, 0.2662], ["O", 0.2977, 0.6952, 0.9595], ["Ti", 0.3165, 0.016, 0.6867], ["Ti", 0.2654, 0.6078, 0.8048], ["O", 0.657, 0.1994, 0.8456], ["Ti", 0.1608, 0.6774, 0.6827], ["O", 0.3124, 0.907, 0.8176], ["O", 0.2139, 0.0133, 0.8565], ["O", 0.5157, 0.5987, 0.9076], ["O", 0.6982, 0.4143, 0.8008], ["O", 0.9774, 0.7588, 0.8534], ["O", 0.285, 0.1351, 0.6591], ["Ti", 0.6355, 0.1718, 0.6864], ["O", 0.8531, 0.1473, 0.8611], ["O", 0.6616, 0.1367, 0.8983], ["Ti", 0.2617, 0.3208, 0.7516], ["Nb", 0.8188, 0.2994, 0.875], ["Ti", 0.6973, 0.2498, 0.8045], ["O", 0.6571, 0.162, 0.7684], ["O", 0.2166, 0.6687, 0.8381], ["Ti", 0.183, 0.1325, 0.8799], ["O", 0.4636, 0.6817, 0.7978], ["O", 0.6648, 0.6106, 0.8626], ["O", 0.804, 0.638, 0.9614], ["O", 0.2053, 0.7279, 0.8914], ["O", 0.7738, 0.6236, 0.6598], ["Ti", 0.3197, 0.5044, 0.6863], ["O", 0.2634, 0.3305, 0.711], ["O", 0.5794, 0.0422, 0.9594], ["O", 0.6451, 0.8847, 0.8792], ["O", 0.2572, 0.1496, 0.7674], ["O", 0.8154, 0.4654, 0.863], ["Ti", 0.0642, 0.0573, 0.7743], ["O", 0.6757, 0.0473, 0.7112], ["Ti", 0.8031, 0.7582, 0.7389], ["O", 0.1567, 0.2436, 0.8552], ["O", 0.2019, 0.6744, 0.7752], ["O", 0.3908, 0.9476, 0.7594], ["O", 0.0213, 0.4022, 0.8635], ["O", 0.6875, 0.8283, 0.6598], ["O", 0.0006, 0.5344, 0.9601], ["Ti", 0.8175, 0.9501, 0.8912], ["O", 0.9662, 0.6624, 0.9148], ["Ti", 0.6519, 0.6703, 0.6827], ["Ti", 0.2479, 0.8586, 0.8563], ["Ti", 0.4621, 0.4862, 0.8729], ["O", 0.4798, 0.1366, 0.707], ["O", 0.1599, 0.4192, 0.8121], ["O", 0.1239, 0.9683, 0.9099], ["O", 0.6721, 0.6991, 0.7675], ["Ti", 0.1588, 0.6527, 0.9342], ["O", 0.6448, 0.7776, 0.9595], ["O", 0.9906, 0.5383, 0.6591], ["O", 0.0804, 0.2216, 0.7601], ["Ti", 0.1911, 0.5596, 0.8761], ["O", 0.1959, 0.8373, 0.6591], ["O", 0.4817, 0.4788, 0.9582], ["O", 0.4681, 0.1801, 0.802], ["Ti", 0.1401, 0.1563, 0.6854], ["O", 0.4749, 0.7836, 0.7427], ["O", 0.9971, 0.093, 0.8109], ["O", 0.8406, 0.0732, 0.9204], ["O", 0.7714, 0.3445, 0.7094], ["Ti", 0.004, 0.1556, 0.9442], ["O", 0.703, 0.3261, 0.9599], ["Nb", 0.8341, 0.5065, 0.6892], ["Ti", 0.986, 0.9102, 0.8326], ["O", 0.2697, 0.8402, 0.7088], ["O", 0.0047, 0.6268, 0.708], ["O", 0.1965, 0.3414, 0.6612], ["O", 0.9923, 0.9942, 0.9601], ["O", 0.7493, 0.6023, 0.7132], ["O", 0.8768, 0.2071, 0.9638], ["O", 0.1282, 0.2018, 0.915], ["Ti", 0.8216, 0.0181, 0.6861], ["O", 0.2839, 0.6251, 0.6589], ["O", 0.1861, 0.0456, 0.7066], ["O", 0.7064, 0.9525, 0.7707], ["O", 0.4604, 0.4261, 0.7677], ["O", 0.8074, 0.834, 0.8195], ["O", 0.8197, 0.7943, 0.9102], ["Ti", 0.6001, 0.0101, 0.8615], ["O", 0.4604, 0.405, 0.8352], ["O", 0.9836, 0.0313, 0.6594], ["O", 0.2903, 0.5029, 0.7593], ["O", 0.3697, 0.3134, 0.8963], ["Ti", 0.7196, 0.1697, 0.9383], ["O", 0.4861, 0.5432, 0.6603], ["Ti", 0.5145, 0.3664, 0.8016], ["O", 0.9737, 0.9954, 0.868], ["Ti", 0.2981, 0.7499, 0.7411], ["O", 0.2365, 0.5942, 0.7103], ["O", 0.7531, 0.8373, 0.7099], ["O", 0.7016, 0.5099, 0.9135], ["Ti", 0.0114, 0.8447, 0.9334], ["O", 0.7837, 0.131, 0.6608], ["Ti", 0.5965, 0.0009, 0.7494], ["Ti", 0.6405, 0.6451, 0.936], ["O", 0.8747, 0.2806, 0.8099], ["O", 0.3413, 0.5435, 0.8643], ["O", 0.1639, 0.5098, 0.9152], ["Ti", 0.8253, 0.4983, 0.9392], ["O", 0.4909, 0.593, 0.7124], ["O", 0.9629, 0.9011, 0.7512], ["O", 0.9749, 0.1272, 0.7058], ["O", 0.1694, 0.3172, 0.9621], ["Nb", 0.0159, 0.2566, 0.8304], ["Ti", 0.3168, 0.0143, 0.7887], ["Ti", 0.3226, 0.3236, 0.9377], ["O", 0.4902, 0.0427, 0.6595], ["Nb", 0.8232, 0.6261, 0.8782], ["O", 0.4211, 0.9459, 0.8701], ["Ti", 0.4784, 0.6105, 0.7554], ["Ti", 0.6554, 0.8374, 0.8024], ["O", 0.1335, 0.8216, 0.9581], ["O", 0.853, 0.3614, 0.9148], ["O", 0.3322, 0.1943, 0.9578], ["O", 0.1106, 0.9441, 0.8004], ["O", 0.693, 0.338, 0.6599], ["O", 0.609, 0.9435, 0.8246]]}, "structure_after_r2scan": {"lattice_angstrom": [[9.567, 5.524, 0.0], [-9.567, 5.524, 0.0], [0.0, 0.0, 45.268]], "sites_fractional": [["Ga", 0.9966, 0.5024, 0.6191], ["Ga", 0.1669, 0.8344, 0.6193], ["Ga", 0.9957, 0.002, 0.6195], ["Ga", 0.1669, 0.3347, 0.6205], ["Ga", 0.3272, 0.6633, 0.619], ["Ga", 0.3272, 0.1643, 0.6194], ["Ga", 0.4957, 0.5029, 0.6194], ["Ga", 0.665, 0.8331, 0.6193], ["Ga", 0.4965, 0.004, 0.62], ["Ga", 0.6662, 0.3337, 0.6199], ["Ga", 0.8258, 0.6626, 0.6194], ["Ga", 0.8263, 0.1637, 0.6205], ["N", 0.1635, 0.6668, 0.6047], ["N", 0.3305, 0.0008, 0.6046], ["N", 0.1627, 0.1675, 0.6051], ["N", 0.33, 0.4994, 0.6047], ["N", 0.4963, 0.834, 0.6072], ["N", 0.4972, 0.3344, 0.6073], ["N", 0.6628, 0.6664, 0.6048], ["N", 0.8292, 0.0002, 0.6051], ["N", 0.6641, 0.1674, 0.605], ["N", 0.8302, 0.5002, 0.6048], ["N", 0.9959, 0.8324, 0.6073], ["N", 0.9968, 0.3327, 0.6076], ["Ga", 0.1663, 0.6668, 0.5621], ["Ga", 0.3333, 0.0002, 0.5622], ["Ga", 0.1663, 0.1671, 0.5625], ["Ga", 0.3328, 0.4996, 0.5621], ["Ga", 0.4996, 0.8338, 0.5631], ["Ga", 0.4998, 0.3335, 0.5632], ["Ga", 0.6662, 0.6666, 0.5622], ["Ga", 0.8329, 0.0003, 0.5624], ["Ga", 0.6665, 0.1668, 0.5625], ["Ga", 0.8329, 0.5, 0.5622], ["Ga", 0.9995, 0.8332, 0.5631], ["Ga", 0.9997, 0.3329, 0.5633], ["N", 0.0, 0.5, 0.5483], ["N", 0.1667, 0.8333, 0.5483], ["N", 0.0, 0.0, 0.5483], ["N", 0.1667, 0.3333, 0.5483], ["N", 0.3333, 0.6667, 0.5483], ["N", 0.3333, 0.1667, 0.5483], ["N", 0.5, 0.5, 0.5483], ["N", 0.6667, 0.8333, 0.5483], ["N", 0.5, 0.0, 0.5483], ["N", 0.6667, 0.3333, 0.5483], ["N", 0.8333, 0.6667, 0.5483], ["N", 0.8333, 0.1667, 0.5483], ["Ga", 0.0, 0.5, 0.5051], ["Ga", 0.1667, 0.8333, 0.5051], ["Ga", 0.0, 0.0, 0.5051], ["Ga", 0.1667, 0.3333, 0.5051], ["Ga", 0.3333, 0.6667, 0.5051], ["Ga", 0.3333, 0.1667, 0.5051], ["Ga", 0.5, 0.5, 0.5051], ["Ga", 0.6667, 0.8333, 0.5051], ["Ga", 0.5, 0.0, 0.5051], ["Ga", 0.6667, 0.3333, 0.5051], ["Ga", 0.8333, 0.6667, 0.5051], ["Ga", 0.8333, 0.1667, 0.5051], ["N", 0.1667, 0.6667, 0.4909], ["N", 0.3333, 1.0, 0.4909], ["N", 0.1667, 0.1667, 0.4909], ["N", 0.3333, 0.5, 0.4909], ["N", 0.5, 0.8333, 0.4909], ["N", 0.5, 0.3333, 0.4909], ["N", 0.6667, 0.6667, 0.4909], ["N", 0.8333, 1.0, 0.4909], ["N", 0.6667, 0.1667, 0.4909], ["N", 0.8333, 0.5, 0.4909], ["N", 0.0, 0.8333, 0.4909], ["N", 1.0, 0.3333, 0.4909], ["Ga", 0.1667, 0.6667, 0.4477], ["Ga", 0.3333, 1.0, 0.4477], ["Ga", 0.1667, 0.1667, 0.4477], ["Ga", 0.3333, 0.5, 0.4477], ["Ga", 0.5, 0.8333, 0.4477], ["Ga", 0.5, 0.3333, 0.4477], ["Ga", 0.6667, 0.6667, 0.4477], ["Ga", 0.8333, 1.0, 0.4477], ["Ga", 0.6667, 0.1667, 0.4477], ["Ga", 0.8333, 0.5, 0.4477], ["Ga", 0.0, 0.8333, 0.4477], ["Ga", 1.0, 0.3333, 0.4477], ["N", 0.0, 0.5, 0.4336], ["N", 0.1667, 0.8333, 0.4336], ["N", 0.0, 0.0, 0.4336], ["N", 0.1667, 0.3333, 0.4336], ["N", 0.3333, 0.6667, 0.4336], ["N", 0.3333, 0.1667, 0.4336], ["N", 0.5, 0.5, 0.4336], ["N", 0.6667, 0.8333, 0.4336], ["N", 0.5, 0.0, 0.4336], ["N", 0.6667, 0.3333, 0.4336], ["N", 0.8333, 0.6667, 0.4336], ["N", 0.8333, 0.1667, 0.4336], ["Ga", 0.0, 0.5, 0.3903], ["Ga", 0.1667, 0.8333, 0.3903], ["Ga", 0.0, 0.0, 0.3903], ["Ga", 0.1667, 0.3333, 0.3903], ["Ga", 0.3333, 0.6667, 0.3903], ["Ga", 0.3333, 0.1667, 0.3903], ["Ga", 0.5, 0.5, 0.3903], ["Ga", 0.6667, 0.8333, 0.3903], ["Ga", 0.5, 0.0, 0.3903], ["Ga", 0.6667, 0.3333, 0.3903], ["Ga", 0.8333, 0.6667, 0.3903], ["Ga", 0.8333, 0.1667, 0.3903], ["N", 0.1667, 0.6667, 0.3762], ["N", 0.3333, 1.0, 0.3762], ["N", 0.1667, 0.1667, 0.3762], ["N", 0.3333, 0.5, 0.3762], ["N", 0.5, 0.8333, 0.3762], ["N", 0.5, 0.3333, 0.3762], ["N", 0.6667, 0.6667, 0.3762], ["N", 0.8333, 1.0, 0.3762], ["N", 0.6667, 0.1667, 0.3762], ["N", 0.8333, 0.5, 0.3762], ["N", 0.0, 0.8333, 0.3762], ["N", 1.0, 0.3333, 0.3762], ["H", 0.3333, 1.0, 0.3536], ["H", 0.1667, 0.1667, 0.3536], ["H", 0.3333, 0.5, 0.3536], ["H", 0.5, 0.8333, 0.3536], ["H", 0.6667, 0.6667, 0.3536], ["H", 0.6667, 0.1667, 0.3536], ["H", 0.8333, 0.5, 0.3536], ["H", 0.0, 0.8333, 0.3536], ["H", 1.0, 0.3333, 0.3536], ["Ga", 0.0053, 0.5034, 0.0007], ["Ga", 0.1682, 0.8309, 0.9986], ["Ga", 0.0016, 0.9964, 0.0018], ["Ga", 0.1723, 0.3358, 0.0022], ["Ga", 0.3343, 0.671, 0.9985], ["Ga", 0.3362, 0.1671, 0.9988], ["Ga", 0.5025, 0.4982, 0.9998], ["Ga", 0.6673, 0.8273, 0.9982], ["Ga", 0.5123, 0.0032, 0.9975], ["Ga", 0.672, 0.3307, 0.0004], ["Ga", 0.8332, 0.6629, 0.0017], ["Ga", 0.8402, 0.1705, 0.0033], ["N", 0.1699, 0.6692, 0.0149], ["N", 0.3398, 0.0002, 0.0113], ["N", 0.1697, 0.1647, 0.0147], ["N", 0.3387, 0.5053, 0.0135], ["N", 0.5042, 0.8343, 0.0127], ["N", 0.504, 0.3314, 0.0135], ["N", 0.667, 0.6632, 0.0149], ["N", 0.8332, 0.9966, 0.0138], ["N", 0.6714, 0.1668, 0.0154], ["N", 0.8361, 0.4979, 0.015], ["N", 0.0018, 0.831, 0.0144], ["N", 0.0079, 0.3391, 0.0155], ["Ga", 0.1672, 0.6672, 0.0573], ["Ga", 0.3346, 1.0, 0.0559], ["Ga", 0.1674, 0.1663, 0.0576], ["Ga", 0.3347, 0.5019, 0.057], ["Ga", 0.5006, 0.8337, 0.0563], ["Ga", 0.5007, 0.3332, 0.0569], ["Ga", 0.6664, 0.6663, 0.0574], ["Ga", 0.8324, 0.9984, 0.0573], ["Ga", 0.6663, 0.1665, 0.0578], ["Ga", 0.8336, 0.4995, 0.0576], ["Ga", 0.0005, 0.8327, 0.0574], ["Ga", 0.0014, 0.3351, 0.0581], ["N", 0.0, 0.5, 0.0715], ["N", 0.1667, 0.8333, 0.0715], ["N", 0.0, 0.0, 0.0715], ["N", 0.1667, 0.3333, 0.0715], ["N", 0.3333, 0.6667, 0.0715], ["N", 0.3333, 0.1667, 0.0715], ["N", 0.5, 0.5, 0.0715], ["N", 0.6667, 0.8333, 0.0715], ["N", 0.5, 0.0, 0.0715], ["N", 0.6667, 0.3333, 0.0715], ["N", 0.8333, 0.6667, 0.0715], ["N", 0.8333, 0.1667, 0.0715], ["Ga", 0.0, 0.5, 0.1147], ["Ga", 0.1667, 0.8333, 0.1147], ["Ga", 0.0, 0.0, 0.1147], ["Ga", 0.1667, 0.3333, 0.1147], ["Ga", 0.3333, 0.6667, 0.1147], ["Ga", 0.3333, 0.1667, 0.1147], ["Ga", 0.5, 0.5, 0.1147], ["Ga", 0.6667, 0.8333, 0.1147], ["Ga", 0.5, 0.0, 0.1147], ["Ga", 0.6667, 0.3333, 0.1147], ["Ga", 0.8333, 0.6667, 0.1147], ["Ga", 0.8333, 0.1667, 0.1147], ["N", 0.1667, 0.6667, 0.1289], ["N", 0.3333, 1.0, 0.1289], ["N", 0.1667, 0.1667, 0.1289], ["N", 0.3333, 0.5, 0.1289], ["N", 0.5, 0.8333, 0.1289], ["N", 0.5, 0.3333, 0.1289], ["N", 0.6667, 0.6667, 0.1289], ["N", 0.8333, 1.0, 0.1289], ["N", 0.6667, 0.1667, 0.1289], ["N", 0.8333, 0.5, 0.1289], ["N", 0.0, 0.8333, 0.1289], ["N", 1.0, 0.3333, 0.1289], ["Ga", 0.1667, 0.6667, 0.1721], ["Ga", 0.3333, 1.0, 0.1721], ["Ga", 0.1667, 0.1667, 0.1721], ["Ga", 0.3333, 0.5, 0.1721], ["Ga", 0.5, 0.8333, 0.1721], ["Ga", 0.5, 0.3333, 0.1721], ["Ga", 0.6667, 0.6667, 0.1721], ["Ga", 0.8333, 1.0, 0.1721], ["Ga", 0.6667, 0.1667, 0.1721], ["Ga", 0.8333, 0.5, 0.1721], ["Ga", 0.0, 0.8333, 0.1721], ["Ga", 1.0, 0.3333, 0.1721], ["N", 0.0, 0.5, 0.1863], ["N", 0.1667, 0.8333, 0.1863], ["N", 0.0, 0.0, 0.1863], ["N", 0.1667, 0.3333, 0.1863], ["N", 0.3333, 0.6667, 0.1863], ["N", 0.3333, 0.1667, 0.1863], ["N", 0.5, 0.5, 0.1863], ["N", 0.6667, 0.8333, 0.1863], ["N", 0.5, 0.0, 0.1863], ["N", 0.6667, 0.3333, 0.1863], ["N", 0.8333, 0.6667, 0.1863], ["N", 0.8333, 0.1667, 0.1863], ["Ga", 0.0, 0.5, 0.2295], ["Ga", 0.1667, 0.8333, 0.2295], ["Ga", 0.0, 0.0, 0.2295], ["Ga", 0.1667, 0.3333, 0.2295], ["Ga", 0.3333, 0.6667, 0.2295], ["Ga", 0.3333, 0.1667, 0.2295], ["Ga", 0.5, 0.5, 0.2295], ["Ga", 0.6667, 0.8333, 0.2295], ["Ga", 0.5, 0.0, 0.2295], ["Ga", 0.6667, 0.3333, 0.2295], ["Ga", 0.8333, 0.6667, 0.2295], ["Ga", 0.8333, 0.1667, 0.2295], ["N", 0.1667, 0.6667, 0.2436], ["N", 0.3333, 1.0, 0.2436], ["N", 0.1667, 0.1667, 0.2436], ["N", 0.3333, 0.5, 0.2436], ["N", 0.5, 0.8333, 0.2436], ["N", 0.5, 0.3333, 0.2436], ["N", 0.6667, 0.6667, 0.2436], ["N", 0.8333, 1.0, 0.2436], ["N", 0.6667, 0.1667, 0.2436], ["N", 0.8333, 0.5, 0.2436], ["N", 0.0, 0.8333, 0.2436], ["N", 1.0, 0.3333, 0.2436], ["H", 0.3333, 1.0, 0.2662], ["H", 0.1667, 0.1667, 0.2662], ["H", 0.3333, 0.5, 0.2662], ["H", 0.5, 0.8333, 0.2662], ["H", 0.6667, 0.6667, 0.2662], ["H", 0.6667, 0.1667, 0.2662], ["H", 0.8333, 0.5, 0.2662], ["H", 0.0, 0.8333, 0.2662], ["H", 1.0, 0.3333, 0.2662], ["O", 0.3051, 0.6945, 0.9594], ["Ti", 0.323, 0.0157, 0.6866], ["Ti", 0.2783, 0.6047, 0.8048], ["O", 0.6723, 0.1973, 0.8453], ["Ti", 0.1662, 0.6768, 0.683], ["O", 0.3283, 0.9047, 0.8174], ["O", 0.2365, 0.0105, 0.8588], ["O", 0.5248, 0.5909, 0.9074], ["O", 0.7124, 0.4129, 0.8005], ["O", 0.9851, 0.7542, 0.8529], ["O", 0.2891, 0.135, 0.6591], ["Ti", 0.6418, 0.1719, 0.6861], ["O", 0.8664, 0.1424, 0.861], ["O", 0.6772, 0.134, 0.8976], ["Ti", 0.2751, 0.3162, 0.7507], ["Nb", 0.833, 0.2973, 0.8747], ["Ti", 0.714, 0.249, 0.8042], ["O", 0.6723, 0.1583, 0.7687], ["O", 0.2321, 0.665, 0.8384], ["Ti", 0.1997, 0.1296, 0.8805], ["O", 0.4756, 0.6786, 0.7973], ["O", 0.6761, 0.6057, 0.8624], ["O", 0.8138, 0.6385, 0.9611], ["O", 0.2179, 0.7261, 0.8915], ["O", 0.779, 0.6245, 0.6597], ["Ti", 0.3264, 0.5042, 0.6858], ["O", 0.2753, 0.3302, 0.7101], ["O", 0.5865, 0.0415, 0.9592], ["O", 0.6642, 0.8803, 0.8778], ["O", 0.272, 0.1464, 0.7675], ["O", 0.8312, 0.4638, 0.8633], ["Ti", 0.0786, 0.0533, 0.7739], ["O", 0.6812, 0.0455, 0.7108], ["Ti", 0.8143, 0.7569, 0.7382], ["O", 0.1711, 0.2366, 0.8547], ["O", 0.2166, 0.6725, 0.7754], ["O", 0.4044, 0.9476, 0.7592], ["O", 0.0363, 0.3971, 0.8639], ["O", 0.6892, 0.8273, 0.6598], ["O", 0.0082, 0.5326, 0.9602], ["Ti", 0.8348, 0.9496, 0.8907], ["O", 0.977, 0.659, 0.9147], ["Ti", 0.6581, 0.6707, 0.6822], ["Ti", 0.2693, 0.8574, 0.8566], ["Ti", 0.4743, 0.4791, 0.8727], ["O", 0.486, 0.137, 0.7069], ["O", 0.1737, 0.4145, 0.8119], ["O", 0.1304, 0.9664, 0.9104], ["O", 0.682, 0.6949, 0.7666], ["Ti", 0.1676, 0.6517, 0.9337], ["O", 0.655, 0.7768, 0.9591], ["O", 0.9956, 0.5373, 0.6592], ["O", 0.0938, 0.2158, 0.7592], ["Ti", 0.2046, 0.5563, 0.8763], ["O", 0.1985, 0.8363, 0.6594], ["O", 0.4913, 0.479, 0.9586], ["O", 0.4839, 0.1786, 0.8019], ["Ti", 0.147, 0.1569, 0.6852], ["O", 0.4837, 0.7807, 0.7426], ["O", 0.0085, 0.0886, 0.81], ["O", 0.8535, 0.0713, 0.92], ["O", 0.7797, 0.3424, 0.7092], ["Ti", 0.0155, 0.1558, 0.9438], ["O", 0.7109, 0.3253, 0.9601], ["Nb", 0.84, 0.5048, 0.6892], ["Ti", 0.9946, 0.9047, 0.8319], ["O", 0.2784, 0.8406, 0.7086], ["O", 0.0112, 0.6269, 0.7081], ["O", 0.1996, 0.3418, 0.6611], ["O", 0.002, 0.9947, 0.96], ["O", 0.7544, 0.5988, 0.7131], ["O", 0.8834, 0.2025, 0.9636], ["O", 0.141, 0.2026, 0.9146], ["Ti", 0.8299, 0.019, 0.6859], ["O", 0.2892, 0.6257, 0.6589], ["O", 0.1917, 0.0458, 0.7066], ["O", 0.7199, 0.9472, 0.769], ["O", 0.4738, 0.423, 0.7669], ["O", 0.8168, 0.8275, 0.8187], ["O", 0.8316, 0.7912, 0.91], ["Ti", 0.6219, 0.008, 0.8601], ["O", 0.475, 0.4, 0.8349], ["O", 0.9867, 0.0297, 0.6595], ["O", 0.3011, 0.4954, 0.7591], ["O", 0.3819, 0.3076, 0.8965], ["Ti", 0.7287, 0.1676, 0.938], ["O", 0.4903, 0.5415, 0.66], ["Ti", 0.5291, 0.3637, 0.8008], ["O", 0.9886, 0.9907, 0.8672], ["Ti", 0.3084, 0.7498, 0.7408], ["O", 0.2451, 0.5943, 0.7105], ["O", 0.7658, 0.8381, 0.7094], ["O", 0.7124, 0.5085, 0.9135], ["Ti", 0.0175, 0.8399, 0.9335], ["O", 0.7879, 0.1316, 0.6608], ["Ti", 0.6075, 0.9977, 0.749], ["Ti", 0.6507, 0.6426, 0.936], ["O", 0.8905, 0.2809, 0.8108], ["O", 0.3512, 0.5349, 0.8644], ["O", 0.1724, 0.5073, 0.9156], ["Ti", 0.8351, 0.4937, 0.9392], ["O", 0.4992, 0.5939, 0.7118], ["O", 0.9757, 0.8946, 0.7514], ["O", 0.9825, 0.1312, 0.7055], ["O", 0.1787, 0.318, 0.9618], ["Nb", 0.0318, 0.2525, 0.8303], ["Ti", 0.3315, 0.0132, 0.7888], ["Ti", 0.3334, 0.3244, 0.9376], ["O", 0.4932, 0.0421, 0.6595], ["Nb", 0.8351, 0.6239, 0.878], ["O", 0.4424, 0.9381, 0.8698], ["Ti", 0.4884, 0.606, 0.7548], ["Ti", 0.6682, 0.8334, 0.8009], ["O", 0.1394, 0.8193, 0.9584], ["O", 0.8619, 0.3587, 0.915], ["O", 0.34, 0.1945, 0.9579], ["O", 0.126, 0.9435, 0.8012], ["O", 0.6962, 0.3383, 0.66], ["O", 0.6265, 0.9445, 0.8228]]}, "definitions": "The barrier for holes is the channel's valence edge less the insulator's, and that for electrons is the insulator's conduction edge less the channel's. By our own rule, the glass's valence edge passes over one filled level for every 20 anions, which in oxides usually puts it 0.2 to 0.7 eV under the highest, and with nitrogen can put it further. Its conduction edge passes over up to as many empty levels that are spread over fewer than ten atoms.", "run_times": ["r²SCAN and HSE06 on the channel's crystal (4 atoms): 11 s on 16 vCPUs (Intel Xeon).", "melt, quench and vibrations of the glass with PET-MAD, 6 runs (107 atoms): 1,034 to 2,140 s each on 4 vCPUs (AMD EPYC, Intel Xeon).", "r²SCAN relaxation of the glass in the DFT code, 6 runs (107 atoms): 153 to 2,472 s each on 16 vCPUs (AMD EPYC, Intel Xeon).", "levels of the glass in the DFT code, once with HSE06 and twice with dielectric-dependent PBE0, 6 runs (107 atoms): 268 to 558 s each on 16 vCPUs (AMD EPYC, Intel Xeon).", "melt and quench of the insulator on the channel with PET-MAD, 10 runs (287 atoms): 1,084 to 1,875 s each on 16 vCPUs (AMD EPYC).", "r²SCAN relaxation of the stack in the DFT code, 10 runs (377 atoms): 315 to 702 s each on 16 vCPUs (AMD EPYC, Intel Xeon)."]}